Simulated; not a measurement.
{"material": "AuIn₂ on AlN(000-1)", "family": "contacts to nitride semiconductors", "design": {"semiconductor": "AlN", "face": "(000-1)", "contact": "AuIn2"}, "name": "AuIn₂ on AlN(000-1)", "semiconductor": "AlN", "semiconductor_face": "(000-1)", "contact": "AuIn2", "contact_structure": "relaxed from COD 9009001", "contact_space_group": "Fm-3m", "spin": "none, so any magnetic order is left out", "terminating_element": null, "segregated_element": null, "method": "Periodic cells of alternating semiconductor and contact, each with two interfaces and its own orientation of the contact, which takes the strain. The learned potential PET-MAD chose each cell's endings and arrangement. Our DFT code then relaxed all but the semiconductor's middle in r²SCAN (PAW, 480 eV). A barrier joins r²SCAN's Fermi level to the bulk's HSE06 band edges through the electrostatic potential in that middle, with spin–orbit coupling in the valence edge. It is the named face's, and the interface energy is the mean of that face's and the opposite one's. The interface energy is against the bulk semiconductor and the strained contact, whose strain energy is the learned potential's, at the chemical potentials given, which are in the middle of any range that is left free, and against the pure element for any added atoms. That with no reservoir has each cell at the potentials that favour it least, of those that the two crystals allow. A relaxation has settled once its forces are under 0.12 eV/Å and the next step promises under 0.03 eV, or once they are under 0.35 eV/Å and two steps have gained under 0.03 eV.", "check_against_measurements": {"summary": "This method failed its comparison with measurements on such contacts. Against published electron barriers of 13 contacts on GaN and AlN, it was 1.16 eV off (root mean square), though studies of n-type and p-type layers differ by more than that among themselves. Within one study, the difference between two contacts was 1.00 eV off, which is worse than the 0.42 eV of predicting none. AlGaN₂, BN, most compounds and interface energies are unchecked. That comparison came before the search was made to favour stoichiometric faces, and a rerun of most of its cases was still worse than predicting none. The calculated gaps of GaN and AlN are 3.15 and 5.61 eV, against a measured 3.43 (Liu et al., MRS Proceedings) and 6.02 (Physical Review B 82, 075208, 2010). So these values are this method's, and aren't known to be a real contact's.", "properties": {}}, "notes": ["on this polar face the barrier is rough, as the potential's slope in the semiconductor's middle is followed in a straight line to the face", "every interface is clean and at 0 K; the search lets the outer 3 to 4 Å of each crystal mix, which for a reactive metal can take up most or all of the contact, as that may be only 11 Å thick", "the search is short and can miss the lowest arrangement, and the barriers have no image lowering or band bending", "the k-mesh is shifted to leave out the zone's centre, so states at a band's very edge aren't sampled; a negative barrier means that the Fermi level lies in the band, and its size is rough", "VASP supplied the band edges' small steps from the k-mesh to the true extrema, and the spin–orbit shift", "in choosing the cells, any more or less N than a stoichiometric face has was priced at whichever end of the semiconductor's range of chemical potentials favours it least", "the search could add or remove outer atoms, so the element that meets the contact needn't be the one that usually ends this face"], "electron_barrier_eV": 3.51, "hole_barrier_eV": 2.1, "hse06_band_gap_eV": 5.61, "interface_energy_J_per_m2": 2.12, "interface_energy_with_no_reservoir_J_per_m2": 2.23, "values_are": "means over the cells", "cells_without_a_result": 0, "barrier_standard_error_eV": 0.19, "barrier_standard_error_is": "from the 0.27 eV by which such a contact's cells usually scatter", "chemical_potentials_against_the_elements_eV": {"Al": -1.63, "N": -1.63, "Au": -0.47, "In": -0.23}, "cells": [{"contact_face": "(111)", "contact_strains_percent": [2.1, 2.1], "area_angstrom2": 58.5, "formula": "Al63Au15In24N63", "electron_barrier_eV": 3.6, "hole_barrier_eV": 2.01, "interface_energy_J_per_m2": 2.1, "rough_electron_barrier_at_the_opposite_face_eV": 2.03, "k_mesh": [4, 4, 1], "largest_force_eV_per_angstrom": 0.111, "relaxation_settled": true, "thickest_mixed_layer_angstrom": 0.0, "contact_atoms": 39, "contact_atoms_over_3.6_angstrom_from_the_semiconductors": 24, "structure_from_the_learned_potential": {"lattice_angstrom": [[6.212, 5.38, 0.0], [-7.765, 2.69, 0.0], [-4.254, -0.365, 38.376]], "species": ["In", "In", "In", "In", "In", "In", "Au", "Au", "Au", "Au", "Au", "Al", "Al", "Al", "Al", "Al", "Al", "Al", "N", "N", "N", "N", "N", "N", "N", "Al", "Al", "Al", "Al", "Al", "Al", "Al", "N", "N", "N", "N", "N", "N", "N", "Al", "Al", "Al", "Al", "Al", "Al", "Al", "N", "N", "N", "N", "N", "N", "N", "Al", "Al", "Al", "Al", "Al", "Al", "Al", "N", "N", "N", "N", "N", "N", "N", "Al", "Al", "Al", "Al", "Al", "Al", "Al", "N", "N", "N", "N", "N", "N", "N", "Al", "Al", "Al", "Al", "Al", "Al", "Al", "N", "N", "N", "N", "N", "N", "N", "Al", "Al", "Al", "Al", "Al", "Al", "Al", "N", "N", "N", "N", "N", "N", "N", "Al", "Al", "Al", "Al", "Al", "Al", "Al", "N", "N", "N", "N", "N", "N", "N", "Al", "Al", "Al", "Al", "Al", "Al", "Al", "N", "N", "N", "N", "N", "N", "N", "Au", "In", "In", "In", "In", "In", "In", "In", "In", "In", "Au", "Au", "Au", "In", "In", "In", "Au", "Au", "Au", "In", "In", "In", "In", "In", "In", "Au", "Au", "Au"], "cartesian_positions_angstrom": [[1.682, 3.074, -15.63], [-1.472, 6.624, -15.435], [-2.958, 2.129, -15.375], [-5.458, 2.68, -13.45], [3.775, 4.589, -13.469], [-0.748, 3.703, -13.455], [1.766, 2.797, -12.872], [-3.375, 4.578, -12.592], [-0.312, 0.936, -12.591], [-1.09, 6.257, -12.552], [-3.016, 1.759, -12.435], [1.56, 2.687, -10.317], [-4.57, 2.662, -10.278], [-0.051, 5.4, -10.27], [3.109, 5.461, -10.262], [-1.594, 2.628, -10.259], [-1.528, 8.062, -10.218], [-3.111, 5.379, -10.18], [-0.027, 3.577, -9.764], [3.098, 3.637, -9.726], [-6.152, 3.568, -9.724], [1.513, 6.26, -9.673], [-3.082, 3.592, -9.602], [-1.524, 0.873, -9.6], [-1.578, 6.286, -9.609], [-0.007, 3.582, -7.78], [-6.191, 3.584, -7.763], [3.098, 3.604, -7.761], [1.542, 6.271, -7.737], [-3.102, 3.586, -7.696], [-1.544, 0.892, -7.697], [-1.556, 6.28, -7.694], [1.55, 2.692, -7.219], [-0.003, 5.363, -7.184], [-4.659, 2.681, -7.176], [3.1, 5.383, -7.177], [-1.541, 2.692, -7.171], [-3.123, 5.39, -7.175], [-7.742, 2.696, -7.169], [-4.661, 2.687, -5.257], [-3.114, 5.384, -5.255], [-1.545, 2.692, -5.254], [0.002, 5.371, -5.261], [0.01, 0.004, -5.254], [1.552, 2.691, -5.278], [3.102, 5.379, -5.258], [-6.207, 3.592, -4.691], [3.099, 3.587, -4.692], [-3.105, 3.586, -4.695], [-1.552, 6.274, -4.696], [-1.552, 0.894, -4.694], [0.005, 3.583, -4.69], [1.55, 6.274, -4.691], [-6.212, 3.586, -2.781], [3.106, 3.586, -2.781], [-3.106, 3.586, -2.781], [-1.553, 6.276, -2.781], [-1.553, 0.897, -2.781], [0.0, 3.586, -2.781], [1.553, 6.276, -2.781], [-4.659, 2.69, -2.193], [-3.106, 5.38, -2.193], [-1.553, 2.69, -2.193], [0.0, 5.38, -2.193], [0.0, 0.0, -2.193], [1.553, 2.69, -2.193], [3.106, 5.38, -2.193], [-4.659, 2.69, -0.294], [-3.106, 5.38, -0.294], [-1.553, 2.69, -0.294], [0.0, 5.38, -0.294], [0.0, 0.0, -0.294], [1.553, 2.69, -0.294], [3.106, 5.38, -0.294], [-6.212, 3.586, 0.294], [3.106, 3.586, 0.294], [-3.106, 3.586, 0.294], [-1.553, 6.276, 0.294], [-1.553, 0.897, 0.294], [0.0, 3.586, 0.294], [1.553, 6.276, 0.294], [-6.212, 3.586, 2.193], [3.106, 3.586, 2.193], [-3.106, 3.586, 2.193], [-1.553, 6.276, 2.193], [-1.553, 0.897, 2.193], [0.0, 3.586, 2.193], [1.553, 6.276, 2.193], [-4.659, 2.69, 2.781], [-3.106, 5.38, 2.781], [-1.553, 2.69, 2.781], [0.0, 5.38, 2.781], [0.0, 0.0, 2.781], [1.553, 2.69, 2.781], [3.106, 5.38, 2.781], [-4.658, 2.69, 4.681], [-3.105, 5.38, 4.682], [-1.552, 2.69, 4.681], [0.001, 5.38, 4.681], [0.001, -0.0, 4.681], [1.554, 2.69, 4.681], [3.107, 5.379, 4.681], [-6.212, 3.586, 5.272], [3.106, 3.586, 5.274], [-3.105, 3.586, 5.274], [-1.553, 6.276, 5.274], [-1.553, 0.896, 5.272], [0.0, 3.586, 5.272], [1.553, 6.276, 5.272], [0.0, 3.587, 7.172], [-1.553, 0.897, 7.171], [-6.211, 3.586, 7.171], [-3.105, 3.587, 7.174], [-1.553, 6.276, 7.174], [3.106, 3.586, 7.174], [1.553, 6.276, 7.172], [3.106, 5.38, 7.764], [-4.658, 2.69, 7.763], [0.001, 5.379, 7.764], [-1.551, 2.689, 7.762], [-3.106, 5.38, 7.765], [1.552, 2.689, 7.762], [-7.764, 2.691, 7.762], [3.104, 5.38, 9.663], [0.005, 5.381, 9.663], [-4.657, 2.685, 9.662], [-1.547, 2.687, 9.659], [1.551, 2.687, 9.66], [0.002, 0.003, 9.658], [-3.104, 5.379, 9.664], [1.554, 6.276, 10.236], [-3.102, 3.586, 10.229], [-1.555, 6.277, 10.229], [3.106, 3.582, 10.231], [-0.0, 3.583, 10.238], [-6.212, 3.587, 10.237], [-1.55, 0.895, 10.237], [1.557, 6.281, 12.487], [-1.452, 6.35, 12.447], [-3.087, 3.467, 12.448], [2.992, 3.637, 12.452], [-0.009, 3.728, 12.468], [-6.084, 3.528, 12.467], [-1.665, 0.819, 12.466], [1.553, 6.276, 15.153], [-3.123, 5.385, 15.023], [-0.013, 1.784, 15.028], [-5.217, 3.598, 16.068], [-0.527, 4.45, 16.045], [4.158, 5.394, 16.089], [2.077, 3.592, 17.035], [-2.617, 2.714, 17.035], [-1.046, 7.139, 17.037], [1.557, 6.292, 18.418], [-3.112, 5.383, 18.42], [-0.019, 1.783, 18.403], [-5.192, 3.6, 19.178], [4.134, 5.378, 19.197], [-0.512, 4.475, 19.148], [1.55, 6.279, 21.208], [-3.101, 5.397, 21.206], [-0.003, 1.752, 21.199], [-5.196, 3.609, 22.03], [4.132, 5.352, 22.064], [-0.5, 4.5, 21.98]]}, "structure_relaxed_in_r2scan": {"lattice_angstrom": [[6.212, 5.38, 0.0], [-7.765, 2.69, 0.0], [-4.183, -0.266, 38.301]], "species": ["In", "In", "In", "In", "In", "In", "Au", "Au", "Au", "Au", "Au", "Al", "Al", "Al", "Al", "Al", "Al", "Al", "N", "N", "N", "N", "N", "N", "N", "Al", "Al", "Al", "Al", "Al", "Al", "Al", "N", "N", "N", "N", "N", "N", "N", "Al", "Al", "Al", "Al", "Al", "Al", "Al", "N", "N", "N", "N", "N", "N", "N", "Al", "Al", "Al", "Al", "Al", "Al", "Al", "N", "N", "N", "N", "N", "N", "N", "Al", "Al", "Al", "Al", "Al", "Al", "Al", "N", "N", "N", "N", "N", "N", "N", "Al", "Al", "Al", "Al", "Al", "Al", "Al", "N", "N", "N", "N", "N", "N", "N", "Al", "Al", "Al", "Al", "Al", "Al", "Al", "N", "N", "N", "N", "N", "N", "N", "Al", "Al", "Al", "Al", "Al", "Al", "Al", "N", "N", "N", "N", "N", "N", "N", "Al", "Al", "Al", "Al", "Al", "Al", "Al", "N", "N", "N", "N", "N", "N", "N", "Au", "In", "In", "In", "In", "In", "In", "In", "In", "In", "Au", "Au", "Au", "In", "In", "In", "Au", "Au", "Au", "In", "In", "In", "In", "In", "In", "Au", "Au", "Au"], "cartesian_positions_angstrom": [[1.628, 2.924, -15.642], [-1.501, 6.461, -15.46], [-2.969, 1.964, -15.379], [-5.409, 2.559, -13.462], [3.705, 4.563, -13.458], [-0.848, 3.555, -13.526], [1.695, 2.732, -12.878], [-3.425, 4.61, -12.578], [-0.285, 0.77, -12.612], [-1.039, 6.112, -12.611], [-2.943, 1.769, -12.41], [1.563, 2.693, -10.332], [-4.563, 2.664, -10.292], [-0.057, 5.404, -10.308], [3.121, 5.48, -10.28], [-1.616, 2.642, -10.25], [-1.531, 8.071, -10.212], [-3.108, 5.387, -10.187], [-0.031, 3.579, -9.763], [3.101, 3.651, -9.725], [-6.148, 3.576, -9.721], [1.512, 6.259, -9.674], [-3.094, 3.609, -9.583], [-1.519, 0.887, -9.583], [-1.577, 6.294, -9.606], [-0.008, 3.589, -7.805], [-6.188, 3.589, -7.783], [3.1, 3.616, -7.783], [1.54, 6.275, -7.759], [-3.104, 3.596, -7.702], [-1.541, 0.9, -7.704], [-1.554, 6.285, -7.713], [1.552, 2.7, -7.218], [-0.004, 5.368, -7.178], [-4.659, 2.685, -7.167], [3.098, 5.392, -7.169], [-1.541, 2.701, -7.162], [-3.124, 5.401, -7.165], [-7.738, 2.703, -7.161], [-4.662, 2.69, -5.262], [-3.114, 5.39, -5.259], [-1.545, 2.697, -5.259], [0.002, 5.374, -5.267], [0.012, 0.007, -5.258], [1.552, 2.695, -5.287], [3.101, 5.383, -5.263], [-6.206, 3.597, -4.687], [3.098, 3.591, -4.688], [-3.105, 3.591, -4.691], [-1.551, 6.278, -4.691], [-1.552, 0.898, -4.691], [0.007, 3.586, -4.686], [1.549, 6.278, -4.686], [-6.212, 3.586, -2.781], [3.106, 3.586, -2.781], [-3.106, 3.586, -2.781], [-1.553, 6.276, -2.781], [-1.553, 0.897, -2.781], [0.0, 3.586, -2.781], [1.553, 6.276, -2.781], [-4.659, 2.69, -2.193], [-3.106, 5.38, -2.193], [-1.553, 2.69, -2.193], [0.0, 5.38, -2.193], [0.0, 0.0, -2.193], [1.553, 2.69, -2.193], [3.106, 5.38, -2.193], [-4.659, 2.69, -0.294], [-3.106, 5.38, -0.294], [-1.553, 2.69, -0.294], [0.0, 5.38, -0.294], [0.0, 0.0, -0.294], [1.553, 2.69, -0.294], [3.106, 5.38, -0.294], [-6.212, 3.586, 0.294], [3.106, 3.586, 0.294], [-3.106, 3.586, 0.294], [-1.553, 6.276, 0.294], [-1.553, 0.897, 0.294], [0.0, 3.586, 0.294], [1.553, 6.276, 0.294], [-6.212, 3.586, 2.193], [3.106, 3.586, 2.193], [-3.106, 3.586, 2.193], [-1.553, 6.276, 2.193], [-1.553, 0.897, 2.193], [0.0, 3.586, 2.193], [1.553, 6.276, 2.193], [-4.659, 2.69, 2.781], [-3.106, 5.38, 2.781], [-1.553, 2.69, 2.781], [0.0, 5.38, 2.781], [0.0, 0.0, 2.781], [1.553, 2.69, 2.781], [3.106, 5.38, 2.781], [-4.659, 2.692, 4.686], [-3.106, 5.382, 4.686], [-1.553, 2.692, 4.686], [-0.0, 5.382, 4.686], [-0.0, 0.002, 4.686], [1.553, 2.692, 4.684], [3.105, 5.382, 4.686], [-6.212, 3.59, 5.268], [3.105, 3.588, 5.268], [-3.106, 3.589, 5.269], [-1.554, 6.279, 5.269], [-1.554, 0.899, 5.268], [0.0, 3.588, 5.268], [1.552, 6.279, 5.269], [-0.001, 3.59, 7.173], [-1.554, 0.901, 7.173], [-6.212, 3.592, 7.172], [-3.107, 3.592, 7.175], [-1.554, 6.281, 7.174], [3.104, 3.59, 7.172], [1.551, 6.281, 7.175], [3.106, 5.382, 7.752], [-4.661, 2.696, 7.754], [-0.002, 5.381, 7.752], [-1.554, 2.694, 7.755], [-3.108, 5.386, 7.756], [1.552, 2.695, 7.761], [-7.764, 2.696, 7.752], [3.102, 5.388, 9.659], [0.001, 5.383, 9.66], [-4.665, 2.695, 9.663], [-1.552, 2.695, 9.662], [1.545, 2.694, 9.67], [-0.001, 0.011, 9.657], [-3.108, 5.386, 9.663], [1.549, 6.284, 10.194], [-3.108, 3.595, 10.22], [-1.555, 6.284, 10.214], [3.105, 3.592, 10.235], [-0.005, 3.591, 10.239], [-6.218, 3.595, 10.241], [-1.553, 0.901, 10.221], [1.569, 6.301, 12.444], [-1.45, 6.345, 12.428], [-3.105, 3.504, 12.438], [2.98, 3.666, 12.45], [-0.017, 3.726, 12.496], [-6.114, 3.557, 12.487], [-1.674, 0.849, 12.453], [1.594, 6.312, 15.11], [-3.258, 5.432, 15.045], [0.019, 1.713, 15.045], [-5.223, 3.563, 16.024], [-0.549, 4.459, 15.652], [4.15, 5.42, 16.021], [1.996, 3.608, 17.004], [-2.55, 2.794, 16.968], [-1.055, 7.042, 16.973], [1.545, 6.226, 18.264], [-3.116, 5.381, 18.367], [-0.013, 1.762, 18.295], [-5.184, 3.559, 19.073], [4.137, 5.374, 19.166], [-0.521, 4.438, 19.118], [1.594, 6.184, 21.061], [-3.052, 5.349, 21.124], [0.051, 1.68, 21.079], [-5.14, 3.517, 21.888], [4.194, 5.3, 22.024], [-0.46, 4.414, 21.945]]}}, {"contact_face": "(111)", "contact_strains_percent": [0.3, 0.3], "area_angstrom2": 75.2, "formula": "Al81Au16In33N81", "electron_barrier_eV": 3.42, "hole_barrier_eV": 2.19, "interface_energy_J_per_m2": 2.13, "rough_electron_barrier_at_the_opposite_face_eV": 2.2, "k_mesh": [4, 4, 1], "largest_force_eV_per_angstrom": 0.03, "relaxation_settled": true, "thickest_mixed_layer_angstrom": 0.0, "contact_atoms": 49, "contact_atoms_over_3.6_angstrom_from_the_semiconductors": 36, "structure_from_the_learned_potential": {"lattice_angstrom": [[9.318, 0.0, 0.0], [4.659, 8.069, 0.0], [-0.768, -3.112, 38.735]], "species": ["In", "In", "In", "In", "In", "In", "In", "In", "Au", "Au", "Au", "Au", "Al", "Al", "Al", "Al", "Al", "Al", "Al", "Al", "Al", "N", "N", "N", "N", "N", "N", "N", "N", "N", "Al", "Al", "Al", "Al", "Al", "Al", "Al", "Al", "Al", "N", "N", "N", "N", "N", "N", "N", "N", "N", "Al", "Al", "Al", "Al", "Al", "Al", "Al", "Al", "Al", "N", "N", "N", "N", "N", "N", "N", "N", "N", "Al", "Al", "Al", "Al", "Al", "Al", "Al", "Al", "Al", "N", "N", "N", "N", "N", "N", "N", "N", "N", "Al", "Al", "Al", "Al", "Al", "Al", "Al", "Al", "Al", "N", "N", "N", "N", "N", "N", "N", "N", "N", "Al", "Al", "Al", "Al", "Al", "Al", "Al", "Al", "Al", "N", "N", "N", "N", "N", "N", "N", "N", "N", "Al", "Al", "Al", "Al", "Al", "Al", "Al", "Al", "Al", "N", "N", "N", "N", "N", "N", "N", "N", "N", "Al", "Al", "Al", "Al", "Al", "Al", "Al", "Al", "Al", "N", "N", "N", "N", "N", "N", "N", "N", "N", "Al", "Al", "Al", "Al", "Al", "Al", "Al", "Al", "Al", "N", "N", "N", "N", "N", "N", "N", "N", "N", "In", "In", "In", "In", "In", "In", "In", "In", "In", "Au", "Au", "Au", "Au", "In", "In", "In", "In", "In", "In", "In", "In", "Au", "Au", "Au", "Au", "In", "In", "In", "In", "In", "In", "In", "In", "Au", "Au", "Au", "Au"], "cartesian_positions_angstrom": [[10.85, 8.071, -15.53], [8.508, 4.045, -15.26], [1.55, -0.022, -15.251], [3.89, 4.036, -15.249], [8.552, 6.727, -13.269], [6.218, 2.675, -13.265], [13.189, 6.731, -13.24], [1.56, 2.694, -13.129], [10.867, 8.069, -12.795], [8.41, 4.113, -12.475], [6.217, 7.908, -12.472], [4.033, 4.115, -12.47], [6.211, 5.379, -10.247], [10.873, 8.068, -10.287], [9.283, 5.326, -10.268], [7.703, 8.064, -10.267], [7.795, 2.748, -10.267], [4.634, 2.747, -10.265], [4.724, 8.065, -10.265], [3.143, 5.327, -10.264], [10.873, 2.688, -10.095], [7.797, 0.915, -9.765], [4.63, 0.914, -9.766], [10.871, 6.239, -9.764], [7.764, 6.274, -9.674], [6.214, 3.587, -9.672], [4.66, 6.276, -9.67], [3.091, 3.575, -9.575], [9.337, 3.576, -9.574], [1.556, 0.915, -9.574], [10.87, 6.266, -7.787], [7.774, 0.902, -7.787], [4.65, 0.902, -7.788], [7.767, 6.277, -7.74], [6.213, 3.585, -7.738], [4.657, 6.278, -7.738], [3.106, 3.586, -7.677], [9.319, 3.586, -7.677], [1.554, 0.897, -7.677], [6.212, -0.0, -7.246], [6.212, 5.38, -7.183], [7.778, 8.068, -7.178], [9.323, 5.391, -7.177], [4.667, 2.679, -7.178], [12.419, 5.39, -7.177], [7.758, 2.679, -7.177], [13.964, 8.068, -7.177], [1.554, 2.69, -7.132], [-0.007, -0.002, -5.259], [10.872, 2.69, -5.232], [12.422, 5.387, -5.259], [7.774, 8.067, -5.259], [4.666, 2.684, -5.259], [6.213, 5.379, -5.261], [10.872, 8.069, -5.292], [7.76, 2.684, -5.259], [9.321, 5.387, -5.259], [7.758, 0.892, -4.695], [9.313, 3.589, -4.692], [10.871, 6.283, -4.695], [1.553, 0.89, -4.692], [3.112, 3.589, -4.692], [4.66, 6.275, -4.692], [4.666, 0.892, -4.695], [6.212, 3.586, -4.692], [7.764, 6.275, -4.692], [7.765, 0.897, -2.781], [9.318, 3.586, -2.781], [10.871, 6.276, -2.781], [1.553, 0.897, -2.781], [3.106, 3.586, -2.781], [4.659, 6.276, -2.781], [4.659, 0.897, -2.781], [6.212, 3.586, -2.781], [7.765, 6.276, -2.781], [0.0, 0.0, -2.193], [10.871, 2.69, -2.193], [12.424, 5.38, -2.193], [7.765, 8.069, -2.193], [4.659, 2.69, -2.193], [6.212, 5.38, -2.193], [10.871, 8.069, -2.193], [7.765, 2.69, -2.193], [9.318, 5.38, -2.193], [0.0, 0.0, -0.294], [10.871, 2.69, -0.294], [12.424, 5.38, -0.294], [7.765, 8.069, -0.294], [4.659, 2.69, -0.294], [6.212, 5.38, -0.294], [10.871, 8.069, -0.294], [7.765, 2.69, -0.294], [9.318, 5.38, -0.294], [7.765, 0.897, 0.294], [9.318, 3.586, 0.294], [10.871, 6.276, 0.294], [1.553, 0.897, 0.294], [3.106, 3.586, 0.294], [4.659, 6.276, 0.294], [4.659, 0.897, 0.294], [6.212, 3.586, 0.294], [7.765, 6.276, 0.294], [7.765, 0.897, 2.193], [9.318, 3.586, 2.193], [10.871, 6.276, 2.193], [1.553, 0.897, 2.193], [3.106, 3.586, 2.193], [4.659, 6.276, 2.193], [4.659, 0.897, 2.193], [6.212, 3.586, 2.193], [7.765, 6.276, 2.193], [0.0, 0.0, 2.781], [10.871, 2.69, 2.781], [12.424, 5.38, 2.781], [7.765, 8.069, 2.781], [4.659, 2.69, 2.781], [6.212, 5.38, 2.781], [10.871, 8.069, 2.781], [7.765, 2.69, 2.781], [9.318, 5.38, 2.781], [-0.007, 0.005, 4.682], [10.869, 2.688, 4.679], [12.425, 5.383, 4.679], [7.766, 8.075, 4.678], [4.662, 2.688, 4.679], [6.208, 5.377, 4.678], [10.88, 8.074, 4.682], [7.766, 2.68, 4.682], [9.323, 5.377, 4.678], [7.765, 0.897, 5.329], [9.312, 3.578, 5.274], [10.875, 6.285, 5.274], [1.543, 0.895, 5.274], [3.106, 3.586, 5.265], [4.655, 6.285, 5.274], [4.669, 0.895, 5.274], [6.218, 3.578, 5.274], [7.765, 6.276, 5.235], [7.765, 6.277, 7.108], [3.107, 3.586, 7.156], [1.537, 0.895, 7.17], [10.878, 6.292, 7.17], [4.676, 0.895, 7.169], [6.223, 3.573, 7.169], [4.652, 6.292, 7.17], [9.308, 3.573, 7.169], [7.766, 0.897, 7.26], [9.314, 5.382, 7.69], [7.765, 8.065, 7.691], [6.215, 5.382, 7.69], [10.871, 2.69, 7.749], [12.424, 5.379, 7.751], [4.661, 2.689, 7.748], [10.862, 8.065, 7.86], [4.669, 8.065, 7.86], [7.765, 2.699, 7.859], [6.226, 5.387, 9.547], [9.306, 5.387, 9.547], [7.767, 8.056, 9.548], [10.871, 2.69, 9.635], [12.424, 5.38, 9.638], [4.664, 2.688, 9.633], [10.822, 8.04, 9.81], [4.712, 8.041, 9.81], [7.767, 2.749, 9.81], [7.765, 6.277, 10.11], [1.635, 0.92, 10.267], [6.153, 3.646, 10.267], [10.849, 6.194, 10.268], [4.579, 0.919, 10.268], [9.379, 3.647, 10.266], [4.681, 6.194, 10.267], [7.765, 0.897, 10.344], [3.11, 3.583, 10.288], [10.562, 4.659, 11.961], [4.956, 4.658, 11.953], [3.103, 1.465, 11.951], [7.768, 6.279, 12.296], [7.76, 0.891, 12.46], [5.462, 7.634, 13.828], [10.072, 7.621, 13.839], [7.778, 3.626, 13.85], [3.088, 3.622, 14.051], [5.43, 4.956, 14.908], [10.089, 4.966, 14.974], [3.109, 0.924, 14.908], [7.78, 0.94, 15.215], [12.426, 6.292, 15.909], [10.125, 2.28, 15.918], [7.749, 6.308, 15.875], [5.411, 2.276, 15.881], [3.097, 0.924, 17.794], [5.424, 4.96, 17.79], [7.769, 0.92, 17.969], [10.096, 4.956, 17.839], [10.116, 2.263, 18.756], [12.435, 6.284, 18.751], [5.408, 2.278, 18.704], [7.744, 6.31, 18.707], [10.073, 7.641, 19.687], [7.755, 3.628, 19.684], [5.442, 7.638, 19.776], [3.104, 3.613, 19.726], [10.097, 2.221, 21.606], [12.46, 6.322, 21.606], [5.424, 2.271, 21.558], [7.721, 6.326, 21.581], [7.741, 3.598, 22.548], [10.09, 7.671, 22.552], [3.123, 3.6, 22.597], [5.433, 7.643, 22.75]]}, "structure_relaxed_in_r2scan": {"lattice_angstrom": [[9.318, 0.0, 0.0], [4.659, 8.069, 0.0], [-0.785, -3.149, 38.728]], "species": ["In", "In", "In", "In", "In", "In", "In", "In", "Au", "Au", "Au", "Au", "Al", "Al", "Al", "Al", "Al", "Al", "Al", "Al", "Al", "N", "N", "N", "N", "N", "N", "N", "N", "N", "Al", "Al", "Al", "Al", "Al", "Al", "Al", "Al", "Al", "N", "N", "N", "N", "N", "N", "N", "N", "N", "Al", "Al", "Al", "Al", "Al", "Al", "Al", "Al", "Al", "N", "N", "N", "N", "N", "N", "N", "N", "N", "Al", "Al", "Al", "Al", "Al", "Al", "Al", "Al", "Al", "N", "N", "N", "N", "N", "N", "N", "N", "N", "Al", "Al", "Al", "Al", "Al", "Al", "Al", "Al", "Al", "N", "N", "N", "N", "N", "N", "N", "N", "N", "Al", "Al", "Al", "Al", "Al", "Al", "Al", "Al", "Al", "N", "N", "N", "N", "N", "N", "N", "N", "N", "Al", "Al", "Al", "Al", "Al", "Al", "Al", "Al", "Al", "N", "N", "N", "N", "N", "N", "N", "N", "N", "Al", "Al", "Al", "Al", "Al", "Al", "Al", "Al", "Al", "N", "N", "N", "N", "N", "N", "N", "N", "N", "Al", "Al", "Al", "Al", "Al", "Al", "Al", "Al", "Al", "N", "N", "N", "N", "N", "N", "N", "N", "N", "In", "In", "In", "In", "In", "In", "In", "In", "In", "Au", "Au", "Au", "Au", "In", "In", "In", "In", "In", "In", "In", "In", "Au", "Au", "Au", "Au", "In", "In", "In", "In", "In", "In", "In", "In", "Au", "Au", "Au", "Au"], "cartesian_positions_angstrom": [[10.849, 8.13, -15.52], [8.526, 4.093, -15.245], [1.563, 0.032, -15.225], [3.895, 4.06, -15.242], [8.568, 6.763, -13.328], [6.197, 2.731, -13.313], [13.176, 6.725, -13.217], [1.536, 2.677, -13.125], [10.868, 8.12, -12.798], [8.36, 4.166, -12.445], [6.216, 7.857, -12.433], [3.981, 4.095, -12.456], [6.229, 5.394, -10.28], [10.877, 8.069, -10.317], [9.274, 5.318, -10.286], [7.702, 8.058, -10.282], [7.794, 2.766, -10.303], [4.63, 2.748, -10.289], [4.727, 8.051, -10.299], [3.139, 5.326, -10.291], [10.868, 2.685, -10.115], [7.8, 0.921, -9.767], [4.63, 0.913, -9.757], [10.865, 6.239, -9.756], [7.774, 6.28, -9.652], [6.205, 3.594, -9.674], [4.658, 6.265, -9.664], [3.083, 3.572, -9.574], [9.342, 3.571, -9.565], [1.554, 0.915, -9.576], [10.869, 6.262, -7.81], [7.777, 0.904, -7.818], [4.649, 0.902, -7.809], [7.77, 6.277, -7.748], [6.21, 3.585, -7.763], [4.656, 6.273, -7.758], [3.104, 3.584, -7.695], [9.32, 3.583, -7.692], [1.553, 0.896, -7.696], [6.214, -0.0, -7.242], [6.213, 5.379, -7.176], [7.777, 8.069, -7.168], [9.324, 5.388, -7.166], [4.666, 2.679, -7.172], [12.417, 5.389, -7.17], [7.755, 2.68, -7.173], [13.963, 8.066, -7.174], [1.554, 2.686, -7.12], [-0.009, -0.003, -5.268], [10.871, 2.688, -5.236], [12.42, 5.387, -5.266], [7.773, 8.068, -5.265], [4.665, 2.683, -5.267], [6.212, 5.379, -5.268], [10.872, 8.069, -5.304], [7.758, 2.683, -5.268], [9.322, 5.386, -5.264], [7.758, 0.892, -4.689], [9.312, 3.588, -4.684], [10.871, 6.284, -4.688], [1.552, 0.889, -4.684], [3.112, 3.589, -4.684], [4.659, 6.275, -4.685], [4.667, 0.892, -4.689], [6.212, 3.586, -4.685], [7.765, 6.276, -4.685], [7.765, 0.897, -2.781], [9.318, 3.586, -2.781], [10.871, 6.276, -2.781], [1.553, 0.897, -2.781], [3.106, 3.586, -2.781], [4.659, 6.276, -2.781], [4.659, 0.897, -2.781], [6.212, 3.586, -2.781], [7.765, 6.276, -2.781], [0.0, 0.0, -2.193], [10.871, 2.69, -2.193], [12.424, 5.38, -2.193], [7.765, 8.069, -2.193], [4.659, 2.69, -2.193], [6.212, 5.38, -2.193], [10.871, 8.069, -2.193], [7.765, 2.69, -2.193], [9.318, 5.38, -2.193], [0.0, 0.0, -0.294], [10.871, 2.69, -0.294], [12.424, 5.38, -0.294], [7.765, 8.069, -0.294], [4.659, 2.69, -0.294], [6.212, 5.38, -0.294], [10.871, 8.069, -0.294], [7.765, 2.69, -0.294], [9.318, 5.38, -0.294], [7.765, 0.897, 0.294], [9.318, 3.586, 0.294], [10.871, 6.276, 0.294], [1.553, 0.897, 0.294], [3.106, 3.586, 0.294], [4.659, 6.276, 0.294], [4.659, 0.897, 0.294], [6.212, 3.586, 0.294], [7.765, 6.276, 0.294], [7.765, 0.897, 2.193], [9.318, 3.586, 2.193], [10.871, 6.276, 2.193], [1.553, 0.897, 2.193], [3.106, 3.586, 2.193], [4.659, 6.276, 2.193], [4.659, 0.897, 2.193], [6.212, 3.586, 2.193], [7.765, 6.276, 2.193], [0.0, 0.0, 2.781], [10.871, 2.69, 2.781], [12.424, 5.38, 2.781], [7.765, 8.069, 2.781], [4.659, 2.69, 2.781], [6.212, 5.38, 2.781], [10.871, 8.069, 2.781], [7.765, 2.69, 2.781], [9.318, 5.38, 2.781], [-0.009, 0.004, 4.686], [10.867, 2.688, 4.686], [12.422, 5.382, 4.685], [7.763, 8.073, 4.685], [4.661, 2.687, 4.685], [6.207, 5.377, 4.684], [10.877, 8.073, 4.686], [7.763, 2.68, 4.686], [9.32, 5.376, 4.685], [7.763, 0.896, 5.317], [9.31, 3.578, 5.265], [10.873, 6.284, 5.265], [1.542, 0.894, 5.265], [3.106, 3.586, 5.26], [4.654, 6.284, 5.265], [4.667, 0.894, 5.265], [6.217, 3.578, 5.265], [7.763, 6.275, 5.23], [7.762, 6.275, 7.115], [3.105, 3.585, 7.164], [1.533, 0.893, 7.17], [10.875, 6.29, 7.169], [4.674, 0.893, 7.169], [6.22, 3.57, 7.17], [4.649, 6.29, 7.17], [9.305, 3.57, 7.17], [7.761, 0.895, 7.256], [9.313, 5.378, 7.675], [7.762, 8.066, 7.676], [6.21, 5.378, 7.676], [10.866, 2.687, 7.73], [12.421, 5.382, 7.735], [4.661, 2.685, 7.734], [10.859, 8.062, 7.842], [4.662, 8.063, 7.841], [7.761, 2.696, 7.843], [6.223, 5.386, 9.545], [9.301, 5.383, 9.543], [7.76, 8.053, 9.544], [10.869, 2.689, 9.628], [12.417, 5.377, 9.635], [4.657, 2.684, 9.634], [10.812, 8.036, 9.806], [4.704, 8.04, 9.805], [7.761, 2.744, 9.809], [7.761, 6.274, 10.079], [1.626, 0.917, 10.24], [6.151, 3.645, 10.252], [10.842, 6.192, 10.252], [4.572, 0.913, 10.254], [9.372, 3.641, 10.24], [4.678, 6.195, 10.249], [7.758, 0.892, 10.333], [3.108, 3.583, 10.234], [10.535, 4.639, 11.975], [4.956, 4.661, 11.95], [3.072, 1.439, 11.97], [7.832, 6.313, 12.29], [7.73, 0.84, 12.472], [5.489, 7.705, 13.89], [10.085, 7.62, 13.968], [7.849, 3.608, 13.915], [3.116, 3.657, 14.057], [5.488, 4.992, 14.867], [10.106, 4.93, 15.031], [3.091, 0.976, 14.939], [7.748, 0.918, 15.193], [12.432, 6.267, 15.925], [10.076, 2.258, 15.966], [7.764, 6.313, 15.896], [5.403, 2.3, 15.88], [3.133, 0.967, 17.784], [5.47, 4.997, 17.782], [7.804, 0.926, 17.958], [10.15, 4.96, 17.863], [10.137, 2.263, 18.818], [12.469, 6.282, 18.795], [5.436, 2.304, 18.725], [7.772, 6.331, 18.71], [10.084, 7.651, 19.643], [7.77, 3.63, 19.683], [5.452, 7.643, 19.783], [3.105, 3.603, 19.744], [10.134, 2.248, 21.65], [12.495, 6.353, 21.632], [5.469, 2.32, 21.569], [7.745, 6.368, 21.587], [7.758, 3.636, 22.514], [10.11, 7.715, 22.481], [3.154, 3.623, 22.615], [5.456, 7.672, 22.744]]}}], "notes_on_the_results": {"notes": ["the search could add or remove atoms at the chemical potentials given, as if from a reservoir, and the interface energy includes what that gained; had the two crystals been their only source, with pure elements left over, the same cells would give 2.23 J/m², or less if those elements reacted in turn"]}, "run_times": ["structure search with the learned potential PET-MAD, 2 runs (165 to 211 atoms): 772 to 1,076 s each on 16 vCPUs (AMD EPYC).", "r²SCAN relaxation in our DFT code, 2 runs (165 to 211 atoms): 487 to 507 s each on 16 vCPUs (Intel Xeon).", "r²SCAN single point in our DFT code (165 atoms): 686 s on 16 vCPUs (Intel Xeon).", "r²SCAN single point in our DFT code (211 atoms): 412 s on 16 vCPUs (Intel Xeon)."]}